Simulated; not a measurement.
{"step": "AlH(CH3)2Cl* + TiCl3* → Al(CH3)2Cl* + TiHCl3*", "face": "γ-TiAl(110)", "about": "Part of a network of reactions for the thermal atomic layer deposition of TiAl on itself. The slab was cut from the crystal at rev-vdW-DF2's lattice (a = 2.808, c = 4.064 Å), and is 8.4 Å thick, with its lowest 57% of atoms held and Al outermost. Its indices are those of the usual four-atom cell, whose a is √2 times that one. In rev-vdW-DF2 it had the lowest surface energy, by only 1 to 3%, of 8 endings of 5 low-index faces that aren't polar, each in its smallest cell, at chemical potentials midway between those of the film's equilibria with its two neighbouring solids. In rev-vdW-DF2's tests of this slab with Cl, CO and an adatom, a finer k-mesh than the energies' moved an energy of adsorption by up to 0.02 eV (1.3%), a wider cell (where the site was the same) by 0.02 eV (1.4%), and more held layers by 0.09 eV (6.0%), where the percentages are of those energies' mean size. The film is taken to be this form of the crystal, though it may grow in another, or be amorphous. The clean slab has no moment in rev-vdW-DF2, but r²SCAN+rVV10 has a magnetic state that is 5 meV an atom lower, which isn't used.", "method": "Plane-wave PAW DFT in our DFT code. rev-vdW-DF2 made the structures and vibrations, from starts that learned potentials proposed, and r²SCAN+rVV10, optB88-vdW and RPBE are single points on those structures. optB88-vdW is close kin to rev-vdW-DF2, so their agreement shows little, and RPBE has no dispersion, so it binds large fragments too weakly. A star marks what is adsorbed. Each fragment is alone in its cell on a clean face, where a film that grows is crowded and rough. Energies are electronic, with no zero-point energy unless they say so. The slab is Al48Ti36, with its lowest 48 atoms held, in a cell of 1.37 nm² by 25 Å, with a dipole correction. Its k-mesh is 2×2 shifted for structures and 3×3 for energies, which are extrapolated from a Gaussian smearing of 0.2 eV. Each energy had a search for lower electronic states. rev-vdW-DF2's also tested for a magnet, and the other methods have spin only where it found one. Wavenumbers are with the slab held still, so by the reduced mass the stretch of a bond to one of its atoms is too low, by up to about half where that atom is much the lighter. Reactants and products are each at their lowest found, and apart, from runs that aren't among those timed here. For a metal complex that any cycle doses, a whole silane, H2, O2, O3 and N2O, that is only among the forms in which it lands from the gas. Atoms count as bonded within 1.22 times the sum of their covalent radii plus 0.1 Å, and hollows of different stacking aren't told apart.", "search": "The learned potential PET-MAD began 36 scans and 80 guesses with the bonds half made, and refined the lowest. Another learned potential climbed from 32 copies of the lowest tops. A second search began from a low pose of AlH(CH3)2Cl* that DFT had relaxed. DFT tried 2 of the lowest paths, and a lower one may exist. Moves between sites and conformers are taken to be faster than the step. One calculator jumped between all these structures, which is the likely cause of any warning on its trajectory's energy.", "known_errors": ["Against 15 barriers of small molecules on Ru, Rh, Ir and NiAl, derived from measurements (three are those of functionals that match molecular beams, one of them RPBE), the mean absolute error was 0.41 eV (46% of the mean size) in rev-vdW-DF2, 0.50 (55%) in r²SCAN+rVV10, 0.35 (39%) in optB88-vdW and 0.16 (18%) in RPBE. On average rev-vdW-DF2 put the 7 from the gas 0.56 eV (77%) too low, the 5 splittings on the surface 0.29 eV (31%) too low and the 3 recombinations 0.28 eV (22%) too high. In rev-vdW-DF2, 29 differences between them of over 0.2 eV (0.87 on average) were 58% off, and 86% had the right sign. So rev-vdW-DF2 missed our pass mark (0.2 eV and 25%, with differences under 50% off and 85% right in sign). RPBE met it. Trends between faces are barely tested. No measured case had a halogen, a precursor or a large ligand, or was on Mo or a silicide.", "In all 26 whole reactions that were checked against tabulated enthalpies (of metal halides, carbonyls and RuO₄), all four methods put the way from the gaseous precursor to the film too far uphill, by a mean 1.6 to 1.9 eV a molecule (47% to 57% of the mean size). Their spread doesn't show this error, and how it's shared among the steps is unknown.", "A random 162 steps were searched again on PET-MAD alone, about three times as hard and from another seed. In rev-vdW-DF2 its top was over 0.1 eV lower (about 14% of a typical barrier) in 24, and that much higher in 11. Only 10 of the lower ones were converged saddles that lead to the products, and those were at most 0.5 eV lower.", "As a test of the program alone, VASP made r²SCAN+rVV10 single points on the same structures for 1099 steps of smaller fragments without spin. Its barriers differed from our DFT code's by a mean 0.004 eV (0.6% of their mean size), and by at most 0.03."], "outcome": "On the lowest proposed path DFT found no saddle, and its start relaxed straight to the products. The top is no stationary point: DFT relaxed it with its reacting coordinates held where PET-MAD's path was highest, and with springs on any other bond within the adsorbate that was about to part.", "reaction_energy_eV": {"rev-vdW-DF2": -0.47, "r²SCAN+rVV10": -0.46, "optB88-vdW": -0.52, "RPBE": -0.53, "range": "0.07 eV, 14% of their mean size (0.06 eV without RPBE)", "signs": "agree"}, "in_rev-vdW-DF2": {"apart": {"AlH(CH3)2Cl*": "Al to 4 Al and 1 Ti; C to 1 Al (×2); H to 2 Ti", "TiCl3*": "Ti to 4 Al and 1 Ti; Cl to 1 Al (×3)", "Al(CH3)2Cl*": "Al to 4 Al and 1 Ti; C to 1 Al; Cl to 1 Al", "TiHCl3*": "Ti to 4 Al and 1 Ti; Cl to 1 Al (×3); H to 1 Al"}, "along_the_path": {"top": {"eV_against_the_top_on_the_structures_mesh": 0.0, "parting_Al1–H11_Å": 1.58, "forming_H11–Ti12_Å": 3.46, "bonded": "Al to 4 Al and 1 Ti; C to 1 Al; Cl to 1 Al (×4); H to 1 Al; Ti to 4 Al and 1 Ti"}, "after": {"eV_against_the_top_on_the_structures_mesh": -1.0, "parting_Al1–H11_Å": 3.09, "forming_H11–Ti12_Å": 1.85, "bonded": "Al to 3 Al and 1 Ti; C to 1 Al; Cl to 1 Al (×4); H to 1 Al; Ti to 4 Al and 1 Ti"}}, "at_the_top": {"bonds_to_the_slab_Å": {"Al1–Al(s)": [2.72, 2.74, 3.0, 3.05], "Al1–Ti(s)": [2.94], "C6–Al(s)": [2.2], "Cl10–Al(s)": [2.26], "H11–Al(s)": [1.72], "Ti12–Ti(s)": [2.69], "Ti12–Al(s)": [2.77, 2.92, 2.95, 3.16], "Cl13–Al(s)": [2.4], "Cl14–Al(s)": [2.43], "Cl15–Al(s)": [2.54]}, "own_bonds_Å": {"Al1–C2": 2.0, "Al1–C6": 2.2, "Al1–Cl10": 2.71, "Al1–H11": 1.58, "Ti12–Cl13": 2.38, "Ti12–Cl14": 2.37, "Ti12–Cl15": 2.33}, "bader_charge_e": -2.54, "bader_charges_e": {"Al1": 1.71, "C2": -0.68, "C6": -0.88, "Cl10": -0.85, "Ti12": 1.17, "Cl13": -0.74, "Cl14": -0.74, "Cl15": -0.71}, "work_function_eV": {"clean": 4.29, "with_it": 4.67}, "d_band_centre_of_the_bonded_atoms_when_clean_eV": 1.13, "largest_move_of_a_slab_atom_Å": 0.22, "wavenumbers_cm-1": "49 53 61 68 71 79 91 110 119 131 141 148 151 160 163 168 183 191 207 230 261 295 305 346 376 482 520 580 616 666 694 1165 1179 1201 1370 1383 1392 1399 1855 2878 2910 2941 2976 3004 3017", "structure_Å": "Al1 0.00 0.00 1.60; C2 0.98 1.13 2.94; H3 2.08 1.05 2.90; H4 0.69 0.78 3.94; H5 0.69 2.18 2.84; C6 -1.46 -1.45 2.38; H7 -1.08 -0.91 3.27; H8 -2.56 -1.34 2.49; H9 -1.17 -2.50 2.55; Cl10 1.79 -1.89 2.35; H11 -1.21 1.02 1.62; Ti12 -4.10 2.94 1.52; Cl13 -5.69 4.46 2.40; Cl14 -2.18 3.96 2.48; Cl15 -5.14 1.08 2.46; Ti(s) 0.21 -0.11 -1.33; Al(s) -1.77 -1.51 0.20; Al(s) 2.20 -1.54 0.15; Al(s) -1.82 1.32 0.04; Al(s) 2.18 1.30 0.01; Ti(s) -3.95 2.72 -1.16; Al(s) -6.02 1.28 0.09; Al(s) -1.79 4.10 0.08; Al(s) -6.11 4.15 0.06"}}, "doubts": ["Some of these results are doubtful; see the notes after them."], "notes_on_the_results": {"doubts": ["AlH(CH3)2Cl* is 0.19 eV higher in rev-vdW-DF2 in the lowest pose found with no bond past the usual limit.", "TiCl3* has a moment, but r²SCAN+rVV10 would make the whole slab a magnet. So that method ran without spin, and its energy includes rev-vdW-DF2's change with spin, of -0.01 eV.", "TiCl3* has a moment in RPBE that differs from rev-vdW-DF2's by over 2 μB, so that energy may include the slab's own magnetism."]}, "run_times": ["a search for a fragment's poses with the learned potential PET-MAD (95 atoms): 694 s on 16 vCPUs (AMD EPYC).", "a search for a step's saddles with the learned potential PET-MAD, 2 runs (99 atoms): 2,885 to 3,721 s each on 16 vCPUs (AMD EPYC).", "rev-vdW-DF2 search for a saddle and its ends in our DFT code, with the learned potential PET-MAD choosing the steps, 2 runs (99 atoms): 886 to 899 s each on 16 vCPUs (AMD EPYC, Intel Xeon).", "rev-vdW-DF2 relaxation of a slab in our DFT code (84 atoms): 24 s on 16 vCPUs (AMD EPYC).", "rev-vdW-DF2 single point on a slab in our DFT code, with a search for lower electronic states, 3 runs (84 to 99 atoms): 22 to 449 s each on 16 vCPUs (AMD EPYC).", "r²SCAN+rVV10 single point on a slab in our DFT code, with a search for lower electronic states, 2 runs (84 to 99 atoms): 85 to 230 s each on 16 vCPUs (AMD EPYC, Intel Xeon).", "optB88-vdW single point on a slab in our DFT code, with a search for lower electronic states, 2 runs (84 to 99 atoms): 35 to 54 s each on 16 vCPUs (AMD EPYC).", "RPBE single point on a slab in our DFT code, with a search for lower electronic states, 2 runs (84 to 99 atoms): 26 to 44 s each on 16 vCPUs (AMD EPYC).", "searches for saddles and their ends with a learned potential, and not DFT (99 atoms): 29 s on one shared H100.", "rev-vdW-DF2 force constants of an adsorbate by finite differences in our DFT code, 3 runs (99 atoms): 490 to 862 s each on 16 vCPUs (AMD EPYC)."]}